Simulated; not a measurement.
{"formula": "La3C3Cl2", "space_group": "P2_1/c", "property": "surface energy and work function", "of": {"face": "(1 0 0)", "termination": "Cl, with Cl at 0.49 Å and La at 1.39 Å beneath it as cut"}, "method": {"name": "r²SCAN on a slab", "program": "dft", "known_error": "In our r²SCAN tests, work functions were 0.2 eV too low on average and up to 0.7 (37 faces of 16 crystals), and five elements' mean surface energies within 21% of measurement; compounds' are untested."}, "notes": ["The surface stress is rough: in our test on one face of a metal, it went from 0.8 to 1.9 N/m with the mesh and the thickness.", "The slab is bare and stoichiometric. A learned potential (PET-OMat) chose its cut and starting positions, from which r²SCAN relaxed it. A reconstruction may have been missed, and no other thickness was tried."], "caution": "Some of these results are doubtful; see the notes after them.", "values": {"surface_energy_J_per_m2": 0.35, "work_function_eV": 3.09, "tensile_surface_stress_averaged_over_directions_N_per_m": 0.0, "outer_atoms_move_out_from_slab_middle_A": {"Cl": -0.1}}, "structure": {"cell": {"a": 7.8, "b": 12.947, "c": 6.974, "beta": 104.27}, "sites": [["La", "4e", 0.1183, 0.1785, 0.3657], ["La", "4e", 0.1907, 0.0072, 0.8766], ["La", "4e", 0.2652, 0.6507, 0.8639], ["C", "4e", 0.0051, 0.6324, 0.5278], ["C", "4e", 0.0585, 0.5295, 0.9712], ["C", "4e", 0.1133, 0.7043, 0.4784], ["Cl", "4e", 0.3846, 0.1856, 0.7631], ["Cl", "4e", 0.4494, 0.0574, 0.2622]], "relaxed_in": "r²SCAN", "starting_structure": "a calculated one from the Materials Project", "slab": {"atoms": 64, "thickness_A": 15.1, "surface_cell": {"a": 6.97, "b": 12.95, "gamma": 90.0}}}, "ground_state": {"method": "r²SCAN", "program": "dft", "energy_above_hull_meV_per_atom": 0, "magnetic_order": "none"}, "notes_on_the_results": {"notes": ["The atoms of so soft a crystal can stay where the learned potential left them, with forces under the limit, so the outer atoms' moves are unsure.", "The cut breaks 13.3 La–Cl (3.11 to 3.29 Å) bonds per nm², besides 4.4 La–Cl (3.90 Å) contacts, for the two new faces together."]}, "run_times": {"this_property": ["The learned potential PET-OMat, first guess at the structure, which DFT may not use (32 atoms): 11 s on 4 vCPUs (AMD EPYC).", "The learned potential PET-OMat, screening and relaxations of candidate slabs, 5 runs: from 8 s (at most 112 atoms) to 7.9 min (at most 112 atoms, 13 faces) on 16 vCPUs (Intel Xeon), summing to 15 min.", "r²SCAN relaxation in a fixed cell, 3 runs (cell with vacuum): from 1.7 min (64 atoms, 18 k-points, 6 steps) to 5.2 min (128 atoms, 6 k-points, 7 steps) on 16 vCPUs (Intel Xeon), summing to 8.8 min.", "r²SCAN single point, 6 runs: from 91 s (64 atoms, 40 k-points, cell with vacuum) to 6.2 min (32 atoms, 345 k-points) on 16 vCPUs (Intel Xeon), summing to 19 min.", "r²SCAN single point with band energies (32 atoms, 56 k-points, bands at 20 k-points, cell with vacuum): 2.8 min on 16 vCPUs (Intel Xeon).", "Together these used 12 vCPU-hours.", "These runs were for 3 cuts of its faces together."]}}